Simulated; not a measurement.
{"title": "On SnF₄(001), AlCl₂(CH₃) hands one Cl to one Sn atom, and leaves with one of the surface's halogen atoms", "sort": "barrier of a ligand exchange", "process": "A model of a step in thermal atomic layer etching. Materials and reagents are varied systematically, so this pair needn't be a known or workable etch.", "equation": "F* + AlCl₂(CH₃) → Cl* + AlFCl(CH₃)", "notation": "A star marks what is bound to the surface. Each gas is the one written molecule, though some would condense or form dimers, as those of Al and Ga do strongly.", "surface": "SnF₄(001). The reacting atom is one of the top Sn atoms, chosen for its low coordination. It starts with 6 F as neighbours, of which 2 F are terminal. Only paths that hand the ligand to that atom were searched.", "series": [{"series": "On fluorides and fluorinated surfaces, AlCl₂(CH₃) hands one Cl to a metal atom, and leaves with one of the surface's halogen atoms", "what_changes": "the surface", "here": "SnF₄(001)"}, {"series": "On SnF₄(001), a reagent hands one Cl to one Sn atom, and leaves with one of the surface's halogen atoms", "what_changes": "the reagent", "here": "AlCl₂(CH₃)"}, {"series": "On SnF₄(001), a compound of Al hands one Cl to one Sn atom, and leaves with one of the surface's halogen atoms", "what_changes": "the ligands that stay", "here": "AlCl₂(CH₃)"}], "method": {"slab": "The slab was cut from the crystal, at r²SCAN+rVV10's lattice, as a stoichiometric and nonpolar one whose ending the learned potential PET-MAD chose. Both its sides were relaxed in r²SCAN+rVV10 before its lowest atoms were held. For this record DFT relaxed all but the 40 held atoms of the slab's 150 (Sn₃₀F₁₂₀), in a periodic cell of 12.84 by 12.84 Å at 90° (1.65 nm²) that is 27.5 Å high.", "dft": "Plane-wave PAW DFT, with a cutoff of 570 eV (around which the plane waves fade out), the Γ point alone, Gaussian smearing of 0.02 eV and a dipole correction. Each gas is one molecule in a box, at the same cutoff. Structures were converged on r²SCAN+rVV10's own forces, to 0.03 eV/Å unless a doubt says otherwise, by our optimiser, in which a learned potential only chooses the next point. Each energy is then a single point with a search for lower electronic states, magnetic ones included. The values in HSE06-D3(BJ), rev-vdW-DF2, RPBE and ωB97M-V are such single points on r²SCAN+rVV10's structures, and not those methods' own minima or saddles. RPBE has no dispersion term, so can put a state that dispersion binds, as it does a large adsorbed molecule, far too high.", "search": "Paths were searched with the potential PET-MAD (PET-MAD-S 1.6, learned from r²SCAN without spin), with D3(BJ) added. From 30 choices of reacting atoms it relaxed 297 poses with the bonds half made, tried to climb from 45 of them to saddles, and drove the bonds from 20 other starts, and found 29 paths, repeats included. The choices were of these sorts: Al goes to a terminal F of the same Sn atom; Al goes to a terminal F that isn't bonded to that Sn atom; Al goes to a bridging F of the same Sn atom. 4 of the lowest paths were then tried in DFT. The record gives one that runs downhill from the gas if there is one, and otherwise the lowest, preferring those without side reactions. Each saddle has a negative curvature in DFT, and was followed down on both sides. A lower path, or another reaction altogether, may exist. Any barrier between the gas and the path's start wasn't searched for in DFT. Where a path's products lie above its saddle, it was ranked mostly by their energy in the potential. The potential also searched for deeper bound states, from about 30 starts in which the ligand had already passed. In r²SCAN+rVV10, none had a rise to the products over 0.1 eV above the path's largest.", "zero_point_terms": "They are harmonic, from the vibrations of 14 atoms at and around the reacting bonds, with all the others held.", "warnings": "The optimiser's points go through the program's interface for dynamics, which can warn of a trajectory's energy whenever the search jumps to an unrelated structure. A real change of electronic state at a given structure shows against its single point, and is then listed as a doubt."}, "known_errors": ["This sort missed our check against the temperatures at which chlorosilanes begin to exchange Cl for F on fluoride powders, which tests only an order. Over 14 cases, the path's highest point over the free reagent in r²SCAN+rVV10 put 16 of 22 like pairs (73%) in the measured order, where the mark was 75% and chance gives 50%. No other reagent or sort of surface was tested. Si(CH₃)₄, which doesn't react, lay above SiCl₄ on 5 of the 5 fluorides that have both values, where the mark was 5 of 6. No single step's measured barrier was found.", "A search with twice the effort and another seed led DFT to a highest saddle or a product over 0.1 eV lower in 8 of 28 repeated cases (by up to 1.19 eV), and to another sort of outcome in 3. On bare oxides alone, it found a lower one in 4 of 7. A finer k-mesh changed 14 cases' energies by 0.003 eV on average (0.4% of their mean size), and by at most 0.01.", "Molecules and crystals passed our check of the changes between like cases, against measured or tabulated enthalpies, which include the vibrations that these energies lack. r²SCAN+rVV10's mean errors, with their shares of the enthalpies' mean size, were 0.17 eV (5%) for 19 sublimations of halides, 0.10 eV (9%) for 13 gaseous dimers and adducts, 0.31 eV (33%) for 9 gas reactions that each exchange two to four F for Cl (half of it from InF₃ alone) and 0.33 eV (35%) for 4 reactions that form gaseous acetylacetonates. In the first two groups its values mostly lie above the enthalpies. On r²SCAN+rVV10's structures the four shares were 4, 8, 50 and 52% in HSE06-D3(BJ); 11, 10, 39 and 46% in rev-vdW-DF2; 43, 42, 41 and 53% in RPBE; 4, 5, 35 and 24% in ωB97M-V.", "Energies are electronic ones, extrapolated to no smearing, with no zero-point, thermal or entropy terms and no spin–orbit coupling. They hold for this slab and coverage, and the slab's size wasn't varied for this case."], "doubts": ["Some of these results are doubtful; see the notes after them."], "reacting_bonds": {"site_and_mechanism": "Al goes to a terminal F of the same Sn atom", "bonds_to_form": ["Cl153–Sn13", "Al151–F79"], "bonds_to_break": ["Al151–Cl153"], "bonds_free_to_break_or_stay": ["F79–Sn13"]}, "outcome": "One saddle was found on the path. The step's largest rise is from the path's end to the products apart.", "values": [{"quantity": "barrier", "definition": "The energy of the saddle less that of the path's start.", "eV": {"r²SCAN+rVV10": 0.3, "HSE06-D3(BJ)": 0.34, "rev-vdW-DF2": 0.37, "RPBE": 0.62, "ωB97M-V": 0.27}, "agreement": "The slab's 4 methods with dispersion span 0.10 eV, or 33% of r²SCAN+rVV10's value.", "zero_point_term_to_add_eV": {"r²SCAN+rVV10": -0.01}}, {"quantity": "saddle's energy from the gas", "definition": "The energy of the saddle less that of the reactants apart. It's negative where the saddle lies below the gas's level.", "eV": {"r²SCAN+rVV10": -1.02, "HSE06-D3(BJ)": -0.8, "rev-vdW-DF2": -1.04, "RPBE": -0.19, "ωB97M-V": -0.98}, "agreement": "The slab's 4 methods with dispersion agree on the sign, and span 0.24 eV, or 24% of r²SCAN+rVV10's value. RPBE, without dispersion, has the same sign as r²SCAN+rVV10.", "zero_point_term_to_add_eV": {"r²SCAN+rVV10": 0.05}}, {"quantity": "reverse barrier", "definition": "The energy of the saddle less that of the path's end.", "eV": {"r²SCAN+rVV10": 0.7, "HSE06-D3(BJ)": 0.8, "rev-vdW-DF2": 0.44, "RPBE": 0.39, "ωB97M-V": 0.71}, "agreement": "The slab's 4 methods with dispersion span 0.36 eV, or 51% of r²SCAN+rVV10's value.", "zero_point_term_to_add_eV": {"r²SCAN+rVV10": -0.01}}, {"quantity": "largest rise", "definition": "Each method's own largest rise from one state to a later one, between the reactants and the products, among the states that it calculated. In r²SCAN+rVV10 it's from the path's end to the products apart.", "eV": {"r²SCAN+rVV10": 1.18, "HSE06-D3(BJ)": 1.0, "rev-vdW-DF2": 0.89, "RPBE": 0.62, "ωB97M-V": 1.09}, "agreement": "The slab's 4 methods with dispersion span 0.29 eV, or 25% of r²SCAN+rVV10's value.", "zero_point_term_to_add_eV": {"r²SCAN+rVV10": -0.05}}, {"quantity": "adsorption energy", "definition": "The energy of the path's start less that of the reactants apart. It's negative where the gas binds. That state is a chemically bound adduct, with Al151–F70 formed. Only places near the reacting sites were searched.", "eV": {"r²SCAN+rVV10": -1.32, "HSE06-D3(BJ)": -1.15, "rev-vdW-DF2": -1.41, "RPBE": -0.81, "ωB97M-V": -1.25}, "agreement": "The slab's 4 methods with dispersion agree on the sign, and span 0.26 eV, or 20% of r²SCAN+rVV10's value. RPBE, without dispersion, has the same sign as r²SCAN+rVV10.", "zero_point_term_to_add_eV": {"r²SCAN+rVV10": 0.06}}, {"quantity": "reaction energy", "definition": "The energy of the products apart less that of the reactants apart. It's negative where the step releases energy. The surface after was relaxed from this path's end, and may not be in its lowest form.", "eV": {"r²SCAN+rVV10": -0.54, "HSE06-D3(BJ)": -0.6, "rev-vdW-DF2": -0.59, "RPBE": -0.43, "ωB97M-V": -0.6}, "agreement": "The slab's 4 methods with dispersion agree on the sign, and span 0.06 eV, or 11% of r²SCAN+rVV10's value. RPBE, without dispersion, has the same sign as r²SCAN+rVV10.", "zero_point_term_to_add_eV": {"r²SCAN+rVV10": 0.0}}, {"quantity": "reaction energy before anything leaves", "definition": "The energy of the path's end less that of the reactants apart.", "eV": {"r²SCAN+rVV10": -1.72, "HSE06-D3(BJ)": -1.6, "rev-vdW-DF2": -1.48, "RPBE": -0.58, "ωB97M-V": -1.69}, "agreement": "The slab's 4 methods with dispersion agree on the sign, and span 0.24 eV, or 14% of r²SCAN+rVV10's value. RPBE, without dispersion, has the same sign as r²SCAN+rVV10.", "zero_point_term_to_add_eV": {"r²SCAN+rVV10": 0.05}}, {"quantity": "desorption energy of what leaves", "definition": "The energy of the products apart less that of the path's end. It includes the surface's relaxation afterwards, and no barrier to it was searched for.", "eV": {"r²SCAN+rVV10": 1.18, "HSE06-D3(BJ)": 1.0, "rev-vdW-DF2": 0.89, "RPBE": 0.14, "ωB97M-V": 1.09}, "agreement": "The slab's 4 methods with dispersion agree on the sign, and span 0.29 eV, or 25% of r²SCAN+rVV10's value. RPBE, without dispersion, has the same sign as r²SCAN+rVV10.", "zero_point_term_to_add_eV": {"r²SCAN+rVV10": -0.05}}], "rate_constants": {"about": "log₁₀ of rates in s⁻¹ over one saddle at one site, by harmonic transition-state theory. Each takes its method's energies, and r²SCAN+rVV10's quantum vibrations of the atoms that the zero-point terms cover, with those under 50 cm⁻¹ raised to that. The spread is that of the methods with dispersion. It isn't the whole error, since tunnelling, other paths, anharmonic motion and the other atoms' entropy are left out. None is given where a barrier is too low for the theory, or from a molecule that the method binds by under 3kT. They haven't been checked against measurements, and aren't rates of growth or etching.", "tables": [{"of": "From the path's start over the saddle. The molecule can desorb instead, so this doesn't rank gases by how readily they react. The products lie above this saddle, so the whole step can be far slower.", "rates": [{"celsius": 150, "log10_per_second": {"r²SCAN+rVV10": 9.1, "HSE06-D3(BJ)": 8.6, "rev-vdW-DF2": 8.3, "RPBE": 5.3, "ωB97M-V": 9.4}, "spread_in_decades": 1.1}, {"celsius": 250, "log10_per_second": {"r²SCAN+rVV10": 9.7, "HSE06-D3(BJ)": 9.3, "rev-vdW-DF2": 9.1, "RPBE": 6.7, "ωB97M-V": 10.0}, "spread_in_decades": 0.9}, {"celsius": 350, "log10_per_second": {"r²SCAN+rVV10": 10.2, "HSE06-D3(BJ)": 9.9, "rev-vdW-DF2": 9.7, "RPBE": 7.6, "ωB97M-V": 10.4}, "spread_in_decades": 0.7}]}, {"of": "Backwards from the path's end over the saddle. The molecule can desorb instead, so this doesn't rank gases by how readily they react.", "rates": [{"celsius": 150, "log10_per_second": {"r²SCAN+rVV10": 3.7, "HSE06-D3(BJ)": 2.5, "rev-vdW-DF2": 6.8, "RPBE": null, "ωB97M-V": 3.6}, "spread_in_decades": 4.3}, {"celsius": 250, "log10_per_second": {"r²SCAN+rVV10": 5.3, "HSE06-D3(BJ)": 4.3, "rev-vdW-DF2": 7.8, "RPBE": null, "ωB97M-V": 5.2}, "spread_in_decades": 3.5}, {"celsius": 350, "log10_per_second": {"r²SCAN+rVV10": 6.3, "HSE06-D3(BJ)": 5.6, "rev-vdW-DF2": 8.5, "RPBE": null, "ωB97M-V": 6.2}, "spread_in_decades": 2.9}]}]}, "states": {"about": "All of these are r²SCAN+rVV10's, unless a key names another method. An atom's number is its place in the cell, and a bonded neighbour is any atom within about 1.3 times the sum of the covalent radii, which at a saddle can be a mere contact. Energies count from the surface before the step, with any arriving gas far away. An imaginary wavenumber is from DFT's curvature along a direction that the optimiser's model gave, so its size is a lower limit. Stiff vibrations are the harmonic ones above 1300 cm⁻¹, of the atoms around the reacting bonds alone. A slab's gap and edges are those of the whole thin slab at its k-points, surface states and underside included, so they aren't the material's own. Where a molecule has no bound empty level, its LUMO is a state of its box. The dipole is the whole cell's, and is positive where its positive end is on top.", "in_order": [{"state": "the surface before the step", "is": "a minimum", "lengths_Å": {"F79–Sn13": 1.87}, "bonded_neighbours_Å": {"Sn13": "F79 1.87, F80 1.89, F117 2.03, F78 2.03, F83 2.03, F92 2.03", "F79": "Sn13 1.87"}, "bader_charges_e": {"Sn13": 2.87, "F79": -0.66}, "gap_eV": {"r²SCAN+rVV10": 4.47, "HSE06-D3(BJ)": 5.94}, "band_edges_from_the_vacuum_eV": {"r²SCAN+rVV10": {"highest_filled": -11.32, "lowest_empty": -6.85}, "HSE06-D3(BJ)": {"highest_filled": -12.55, "lowest_empty": -6.61}}, "dipole_e_Å": 0.0}, {"state": "the arriving gas", "is": "a molecule of AlCH₃Cl₂", "lengths_Å": {"Al151–Cl153": 2.09}, "stiff_vibrations_per_cm": [1441, 1443, 3030, 3098, 3125], "bonded_neighbours_Å": {"Al151": "C154 1.92, Cl153 2.09, Cl152 2.09", "Cl153": "Al151 2.09"}, "bader_charges_e": {"Al151": 2.39, "Cl153": -0.83}, "homo_lumo_gap_eV": {"r²SCAN+rVV10": 6.51, "HSE06-D3(BJ)": 7.2}}, {"state": "the path's start", "is": "a minimum", "energy_eV": -1.32, "lengths_Å": {"Cl153–Sn13": 2.37, "Al151–F79": 3.37, "Al151–Cl153": 2.46, "F79–Sn13": 2.13}, "stiff_vibrations_per_cm": [1438, 1440, 3021, 3107, 3111], "bonded_neighbours_Å": {"Sn13": "F80 1.89, F117 2.08, F83 2.09, F78 2.12, F92 2.13, F79 2.13, Cl153 2.37", "F79": "Sn10 2.09, Sn13 2.13", "Al151": "F70 1.81, C154 1.91, Cl152 2.08, Cl153 2.46", "Cl153": "Sn13 2.37, Al151 2.46"}, "bader_charges_e": {"Sn13": 2.75, "F79": -0.74, "Al151": 2.44, "Cl153": -0.6, "sum over the atoms from the gas": 0.34}, "gap_eV": {"r²SCAN+rVV10": 2.32, "HSE06-D3(BJ)": 3.22}, "dipole_e_Å": 0.72, "other_bonds_since_the_reactants": "Sn10–F79 and F70–Al151 formed"}, {"state": "the saddle", "is": "a saddle", "energy_eV": -1.02, "lengths_Å": {"Cl153–Sn13": 2.32, "Al151–F79": 2.32, "Al151–Cl153": 2.64, "F79–Sn13": 2.32}, "angles_deg": {"Al151–Cl153–Sn13": 95, "F79–Sn13–Cl153": 78, "Cl153–Al151–F79": 72, "Sn13–F79–Al151": 104}, "imaginary_wavenumber_per_cm": 144, "stiff_vibrations_per_cm": [1440, 1443, 3018, 3098, 3113], "bonded_neighbours_Å": {"Sn13": "F80 1.89, F117 2.07, F83 2.08, F92 2.11, F78 2.12, F79 2.32, Cl153 2.32", "F79": "Sn10 2.17, Sn13 2.32, Al151 2.32", "Al151": "F70 1.85, F79 2.32, C154 1.92, Cl152 2.07, Cl153 2.64", "Cl153": "Sn13 2.32, Al151 2.64"}, "bader_charges_e": {"Sn13": 2.72, "F79": -0.79, "Al151": 2.44, "Cl153": -0.54}, "gap_eV": {"r²SCAN+rVV10": 2.0, "HSE06-D3(BJ)": 2.9}, "dipole_e_Å": 0.55, "other_bonds_since_the_reactants": "Sn10–F79 and F70–Al151 formed"}, {"state": "the path's end", "is": "a minimum", "energy_eV": -1.72, "lengths_Å": {"Cl153–Sn13": 2.27, "Al151–F79": 1.82, "Al151–Cl153": 4.39, "F79–Sn13": 3.85}, "stiff_vibrations_per_cm": [1441, 1447, 3025, 3102, 3107], "bonded_neighbours_Å": {"Sn13": "F80 1.89, F78 2.04, F92 2.04, F83 2.05, F117 2.05, Cl153 2.27", "F79": "Al151 1.82, Sn10 2.08", "Al151": "F70 1.81, F79 1.82, C154 1.92, Cl152 2.09", "Cl153": "Sn13 2.27"}, "bader_charges_e": {"Sn13": 2.71, "F79": -0.81, "Al151": 2.48, "Cl153": -0.47}, "gap_eV": {"r²SCAN+rVV10": 1.91, "HSE06-D3(BJ)": 2.8}, "dipole_e_Å": 0.54, "other_bonds_since_the_reactants": "Sn10–F79 and F70–Al151 formed"}, {"state": "the surface after the step", "is": "a minimum", "lengths_Å": {"Cl153–Sn13": 2.27}, "bonded_neighbours_Å": {"Sn13": "F80 1.89, F92 2.05, F78 2.05, F117 2.05, F83 2.05, Cl153 2.27", "Cl153": "Sn13 2.27"}, "bader_charges_e": {"Sn13": 2.7, "Cl153": -0.46}, "gap_eV": {"r²SCAN+rVV10": 3.22, "HSE06-D3(BJ)": 4.21}, "band_edges_from_the_vacuum_eV": {"r²SCAN+rVV10": {"highest_filled": -9.85, "lowest_empty": -6.64}, "HSE06-D3(BJ)": {"highest_filled": -10.59, "lowest_empty": -6.39}}, "dipole_e_Å": 0.19}, {"state": "the leaving gas", "is": "a molecule of AlCH₃ClF", "lengths_Å": {"Al151–F79": 1.64}, "stiff_vibrations_per_cm": [1443, 1445, 3029, 3100, 3122], "bonded_neighbours_Å": {"F79": "Al151 1.64", "Al151": "F79 1.64, C154 1.92, Cl152 2.09"}, "bader_charges_e": {"F79": -0.89, "Al151": 2.44}, "homo_lumo_gap_eV": {"r²SCAN+rVV10": 6.9, "HSE06-D3(BJ)": 7.42}}]}, "structures": {"about": "Positions in Å of the reacting groups and the atoms that hold them, with the vacuum along +z. The minima and saddles are r²SCAN+rVV10's. The slab is periodic in its plane, so two bonded atoms may be printed a cell apart.", "the path's start": "Sn10 7.63 3.59 15.58; Sn13 6.49 0.27 15.69; F70 7.67 3.50 17.59; F78 8.16 1.58 15.83; F79 5.99 2.33 15.86; F80 6.48 0.23 13.80; F83 8.22 -0.91 15.67; F92 5.81 -1.75 15.70; F117 4.41 0.42 15.69; Al151 7.26 2.42 18.98; Cl152 5.44 3.14 19.69; Cl153 6.53 0.25 18.06; C154 8.88 1.91 19.87; H155 8.68 1.17 20.65; H156 9.59 1.47 19.17; H157 9.36 2.77 20.33", "the saddle": "Sn10 7.62 3.63 15.60; Sn13 6.48 0.20 15.72; F70 7.67 3.80 17.58; F78 8.08 1.58 15.76; F79 6.06 2.37 16.43; F80 6.51 0.29 13.83; F83 8.23 -0.93 15.66; F92 5.77 -1.78 15.54; F117 4.44 0.53 15.58; Al151 6.92 2.45 18.59; Cl152 5.12 3.08 19.41; Cl153 6.33 -0.06 18.02; C154 8.51 1.80 19.45; H155 8.28 1.05 20.20; H156 9.21 1.35 18.74; H157 9.03 2.63 19.94", "the path's end": "Sn10 7.73 3.87 15.67; Sn13 6.44 0.02 15.59; F70 8.85 4.45 17.36; F78 7.17 1.92 15.47; F79 6.80 3.37 17.46; F80 6.41 0.00 13.70; F83 8.36 -0.67 15.51; F92 5.76 -1.91 15.55; F117 4.50 0.67 15.55; Al151 7.79 4.12 18.79; Cl152 6.81 5.91 19.23; Cl153 6.48 0.03 17.87; C154 8.53 2.82 19.98; H155 7.77 2.39 20.63; H156 9.00 2.00 19.43; H157 9.30 3.26 20.63"}, "notes_on_the_results": {"doubts": ["At the path's start F79 has already moved 2.8 Å, and bonded to a new metal atom. That move's saddle wasn't sought, and may be the higher one."]}, "run_times": ["search for a molecule's low forms with the learned potential OrbMol-v2, 2 runs (7 atoms): 12 to 16 s each on 8 vCPUs (AMD EPYC).", "search for the step's paths with the learned potential PET-MAD and D3(BJ) (157 atoms): 8,052 s on 16 vCPUs (Intel Xeon).", "r²SCAN+rVV10 relaxation, with the learned potential PET-MAD choosing the steps, 9 runs (150 to 157 atoms): 49 to 205 s each on 16 vCPUs (AMD EPYC, Intel Xeon).", "r²SCAN+rVV10 single point, with a search for lower electronic states, 12 runs (150 to 157 atoms): 76 to 260 s each on 16 vCPUs (AMD EPYC, AMD EPYC 9755, Intel Xeon, Intel Xeon 6975P-C).", "r²SCAN+rVV10 relaxation of a molecule in the DFT code, with the learned potential PET-MAD choosing the steps, 3 runs (7 atoms): 19 to 35 s each on 8 vCPUs (AMD EPYC, AMD EPYC 9755).", "r²SCAN+rVV10 single point of a molecule in the DFT code, with a search for lower electronic states, 5 runs (7 atoms): 25 to 82 s each on 8 vCPUs (AMD EPYC, AMD EPYC 9755).", "r²SCAN+rVV10 search for saddles and their ends in the DFT code, with the learned potential PET-MAD choosing the steps (157 atoms): 2,138 s on 16 vCPUs (Intel Xeon).", "rev-vdW-DF2 single point of a molecule in the DFT code, with a search for lower electronic states, 4 runs (7 atoms): 22 to 67 s each on 8 vCPUs (AMD EPYC, AMD EPYC 9755).", "RPBE single point of a molecule in the DFT code, with a search for lower electronic states, 4 runs (7 atoms): 15 to 33 s each on 8 vCPUs (AMD EPYC, Intel Xeon).", "HSE06-D3(BJ) single point of a molecule in the DFT code, with a search for lower electronic states, 4 runs (7 atoms): 30 to 79 s each on 8 vCPUs (AMD EPYC, AMD EPYC 9755).", "ωB97M-V single point of a molecule in the DFT code, with a search for lower electronic states, 2 runs (7 atoms): 51 to 100 s each on 8 vCPUs (AMD EPYC, AMD EPYC 9755).", "rev-vdW-DF2 single point, with a search for lower electronic states, 3 runs (150 atoms): 56 to 58 s each on 16 vCPUs (AMD EPYC).", "RPBE single point, with a search for lower electronic states, 3 runs (150 atoms): 42 to 50 s each on 16 vCPUs (AMD EPYC).", "HSE06-D3(BJ) single point, with a search for lower electronic states, 3 runs (150 atoms): 15 to 19 s each on one H200.", "ωB97M-V single point, with a search for lower electronic states, 3 runs (150 atoms): 39 to 104 s each on one H200.", "rev-vdW-DF2 single points on 4 structures in the DFT code, with a search for lower electronic states (157 atoms): 795 s on 16 vCPUs (Intel Xeon).", "RPBE single points on 4 structures in the DFT code, with a search for lower electronic states (157 atoms): 261 s on 16 vCPUs (AMD EPYC).", "HSE06-D3(BJ) single points on 4 structures in the DFT code, with a search for lower electronic states (157 atoms): 77 s on one H100.", "ωB97M-V single points on 4 structures in the DFT code, with a search for lower electronic states (157 atoms): 163 s on one H100.", "r²SCAN+rVV10 force constants by finite differences in the DFT code, 5 runs (150 to 157 atoms): 397 to 2,521 s each on 16 vCPUs (AMD EPYC, Intel Xeon, Intel Xeon 6975P-C).", "r²SCAN+rVV10 force constants by finite differences in the DFT code, 2 runs (7 atoms): 154 to 280 s each on 8 vCPUs (AMD EPYC, AMD EPYC 9755).", "search for bound states with the learned potential PET-MAD and D3(BJ) (157 atoms): 484 s on 16 vCPUs (Intel Xeon).", "search for low forms with the learned potential PET-MAD and D3(BJ) (150 atoms): 2,541 s on 16 vCPUs (AMD EPYC).", "r²SCAN+rVV10 relaxation of a molecule in the DFT code, with the learned potential OrbMol-v2 choosing the steps, 2 runs (7 atoms): 20 to 31 s each on 16 vCPUs (AMD EPYC).", "a run of the DFT code that needed more memory, 2 runs (7 atoms): 47 to 75 s each on 8 vCPUs (AMD EPYC).", "ωB97M-V single point of a molecule in the DFT code, with a search for lower electronic states, 2 runs (7 atoms): 16 to 18 s each on one H200."]}